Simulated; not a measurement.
{"formula": "Y2CoRuSi2", "space_group": "P-4m2", "property": "Mössbauer parameters", "of": {"nucleus": "99Ru"}, "method": {"name": "r²SCAN", "program": "dft", "known_error": "In our tests its isomer shifts missed 11 measured ones by 0.06 mm/s on average, of a range of 1.9."}, "notes": ["The parameters are for atoms at rest. Velocities are for the γ ray of 89.4 keV. The coupling is eQVzz, for the excited level's tabulated quadrupole moment Q of +231 mb (Stone, IAEA, INDC(NDS)-0833, 2021).", "The hyperfine field rests on the calculated magnetic order, leaves out its orbital and dipolar parts, which can be as large, and isn't given as a value. In our tests on two oxides, with parallel spins, it was 0.9 and 2.9 times the measured one.", "The isomer shift is against Ru metal, from the density at the nucleus by a straight line that is fitted to the measured shifts of 11 sites. Four of those are complex ions, which we calculated in salts of our own choice. We haven't compared this nucleus's calculated couplings with measured ones.", "The gradients are those of the magnetic state, whose order, uneven filling of the orbitals or slight distortion can give a site a gradient or an asymmetry that the structure's symmetry forbids.", "The remaining notes are on the crystal's structure and ground state.", "r²SCAN puts the magnetic metals Cr, Fe and Co too low in energy beside many of their compounds, so one that has been made can seem unstable, most of all where that element is among its competing phases."], "caution": "The crystal's structure or ground state is in some doubt; see the notes after the results.", "structure": {"cell": {"a": 4.048, "c": 6.657}, "sites": [["Y", "2g", 0, 0.5, 0.322], ["Co", "1a", 0, 0, 0], ["Ru", "1b", 0.5, 0.5, 0], ["Si", "2g", 0, 0.5, 0.8127]], "relaxed_in": "r²SCAN", "starting_structure": "a calculated one from the Open Quantum Materials Database"}, "values": {"sites": {"Ru": {"isomer_shift_mm_per_s": -0.14, "quadrupole_coupling_mm_per_s": 0.17, "Vzz_1e21_V_per_m2": 2.17, "asymmetry": 0, "Vzz_axis": "along c", "contact_hyperfine_field_T": null}}}, "ground_state": {"method": "r²SCAN", "program": "dft", "energy_above_hull_meV_per_atom": 4, "magnetic_order": "ferromagnetic"}, "notes_on_the_results": {"notes": ["At Ru the calculation gives a contact hyperfine field of −0.4 T, counted as positive along the crystal's net spin moment.", "By Löwdin's projections, Ru's d orbitals hold 7.55 electrons, and dxy + dx²−y² − (dxz + dyz)/2 − dz² is −0.16, with z along the axis of Vzz. These counts move charge from anions to cations, so they compare only between sites with like neighbours, and to about 0.03 electron. A positive imbalance makes Vzz more positive, but uneven p orbitals, which aren't counted, often outweigh it.", "The remaining notes are on the crystal's structure and ground state.", "DFT often gives a metal weak moments that the real one lacks, so this one's may not be real."]}, "run_times": {"this_property": ["r²SCAN single point with electric field gradients, 2 runs (6 atoms, spin-polarised): 46 s (1,690 k-points) and 77 s (3,528 k-points) on 16 vCPUs (AMD EPYC).", "r²SCAN single point (6 atoms, 810 k-points, spin-polarised): 1.7 min on 4 vCPUs (AMD EPYC).", "Together these used 39 vCPU-minutes."]}}